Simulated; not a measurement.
{"formula": "GaPoBr", "space_group": "P2_1/c", "property": "point defect", "of": {"defect": "Mg on Ga's site"}, "method": {"name": "r²SCAN+rVV10 supercell at one k-point, searched from several starting structures in PBEsol, corrected for its size, and set against HSE06's band edges", "program": "VASP 6.6.1, with our DFT code for the band edges and the permittivity, and pydefect 0.10.1 for the correction", "known_error": "Twenty-four acceptors' levels were 0.26 eV from measured ones on average, and mostly too deep, and localised holes were up to 0.8 eV too deep; formation energies were 0.5 eV off for Schottky and Frenkel pairs, nearly all in halides, and a like calculation of neutral oxygen vacancies was 0.8 eV off."}, "notes": ["Charges from +1 to −1 were calculated, in a supercell of 48 atoms whose images lie 11.0 Å apart. There, at one mean-value k-point, away from Γ, VASP relaxed ten defect structures with PBEsol, and then, with r²SCAN+rVV10, the best at each charge that the defect held. A relaxation stops, often at its first step in the second functional, once it is predicted to gain under 4 meV more in the first or 8 meV in the second, and that gain is counted. One that runs out of steps may have up to 50 meV left. The size correction (after Kumagai and Oba) uses a static permittivity of 6.0 to 12.3 by axis.", "Br₂ is taken as no richer than at 1000 K and 1 bar, and all else is at 0 K.", "Only the nearest neighbours are listed, so longer bonds may be left out.", "The remaining notes are on the crystal's structure and ground state.", "Nearly all the compounds of Po from which the hull is built are copies of like elements' compounds, so a missing competing phase is likelier than usual.", "Without spin–orbit coupling, the gap in r²SCAN+rVV10 of a compound of Pb, Bi or Po can be far wider than the real one, as it is in PbTe and Bi₂Te₃.", "With spin–orbit coupling a gap in r²SCAN+rVV10 is usually too narrow, so it needn't be nearer the real one than the gap without."], "caution": "Some of these results are doubtful; see the notes after them.", "structure": {"cell": {"a": 7.424, "b": 7.317, "c": 8.154, "beta": 117.71}, "sites": [["Ga", "4e", 0.0341, 0.1999, 0.3983], ["Po", "4e", 0.2063, 0.6379, 0.9322], ["Br", "4e", 0.3195, 0.1153, 0.0833]], "relaxed_in": "r²SCAN+rVV10", "starting_structure": "a guess, made by putting other elements into another crystal's structure, with its cell estimated from like compounds, by learned potentials and a fit to DFT's volumes"}, "values": {"host_band_gap_eV": 2.19, "stable_charges": [0, -1], "further_charges_may_be_stable": true, "transition_levels": [{"charges": "0/-1", "above_valence_band_eV": 0.89, "below_conduction_band_eV": 1.31, "kind": "hole localised at the defect"}], "formation_energy_with_fermi_level_at_valence_band_top_eV": {"0": 1.74, "-1": 2.63}, "formation_energy_with_fermi_level_in_mid_gap_eV": 1.53, "growth_for_these_energies": {"favours_the_defect": "most", "chemical_potentials_from_elements_at_0_K_eV": {"Mg": -2.93, "Ga": -0.59}, "in_equilibrium_with": ["elemental Po", "solid Ga₃Po₃Br (structure by analogy)", "solid MgBr₂ from the Materials Project"]}, "unpaired_electrons": {"0": 1, "-1": 0}, "capture_of_a_carrier": {"charge_before": 0, "captures": "electron", "zero_phonon_line_eV": 1.31, "relaxation_energy_eV": 0.57, "mean_phonon_energy_meV": 14, "huang_rhys_factor": 42.0, "classical_barrier_to_nonradiative_capture_eV": 0.24, "emission_peak_if_radiative_eV": 0.74, "emission_width_at_300_K_eV": 0.41}}, "ground_state": {"method": "r²SCAN+rVV10", "program": "our DFT code", "energy_above_hull_meV_per_atom": 20, "magnetic_order": "none"}, "notes_on_the_results": {"notes": ["Aligned by the mean electrostatic potential, HSE06's valence-band top lies 0.22 eV below r²SCAN+rVV10's, and its conduction-band bottom 0.18 eV above r²SCAN+rVV10's, whose gap is 1.79 eV with the supercell's settings. These values leave out spin–orbit coupling, which narrows the ground state's gap by 0.56 eV. Unless it is said below, a deep level stays put while those edges move, so its depth changes by that edge's shift.", "At the level (0/−1) the hole is localised on a single Po (one with 2 Ga and 1 Mg neighbours). Its energy is taken from the orbital that it empties, in the distorted cell with that orbital filled, since r²SCAN would spread it out, and moves with the valence-band top from r²SCAN to HSE06. It isn't known whether the defect can turn positive, since no starting structure put a second hole into the first one's distortion.", "At a charge of −1, it has 1 Br at 2.45 Å and 3 Po at 2.86 to 2.92 Å, where Ga had 1 Br at 2.37 Å and 3 Po at 2.72 to 2.76 Å. At a charge of 0 the defect has the localised hole. 65% of its orbital is on one Po, with 10% on one Br nearby. The Po's 2 bonds to Ga, of 2.70 Å, lengthen by 0.01 Å, and its bond to Mg, of 2.92 Å, lengthens by 1.32 Å. The Po moves 0.53 Å relative to those neighbours.", "At a charge of 0 the defect can capture an electron from the conduction-band bottom, which frees 1.31 eV. The atoms then move, by 8.9 amu^½ Å in mass-weighted distance, and give 0.57 eV to phonons, so the emission peaks at 0.74 eV. Of that relaxation, 0.12 eV is the correction for the cell's size, mostly for the ions' polarisation beyond it. The motion and its forces are only those within the cell. By the forces that set off that motion, the phonons' mean energy is 14 meV, and so the Huang–Rhys factor is 42. That makes the band 0.21 eV wide at half its height in the cold, and 0.41 eV at 300 K. The two states' parabolas cross 0.24 eV up, which is the classical barrier to capture without light. Any error in HSE06's gap passes into these energies. Stiff modes rule the phonons' mean energy, so the Huang–Rhys factor is a lower bound. In our tests in GaN, this method's emission peaks were 0.15 to 0.9 eV too low.", "These further numbers aren't settled. A state at a charge of +1 isn't counted, since this method can't put a further, loosely held hole on the same footing as the trapped first one. If it is counted, then by r²SCAN+rVV10's own states, at +1, 0 and −1, without the trapped one, (+1/0) lies 0.07 eV above the valence-band top.", "The remaining notes are on the crystal's structure and ground state.", "The crystal lies 20 meV per atom above another structure of this formula, one built by analogy with a form of GaTeCl, in space group Pnnm."]}, "run_times": {"this_property": ["Our DFT code, r²SCAN single point (12 atoms, 30 k-points): 18 s on 4 vCPUs (Intel Xeon).", "Our DFT code, r²SCAN single point (12 atoms, 5×5×5 k-mesh): 14 s on 16 vCPUs (Intel Xeon).", "Our DFT code, r²SCAN single point with band energies (12 atoms, 30 k-points, bands at 85 k-points): 25 s on 16 vCPUs (Intel Xeon).", "Our DFT code, r²SCAN single point with band energies, 3 runs (12 atoms): from 23 s (30 k-points, bands at 10 k-points) to 44 s (48 k-points, bands at 4 k-points) on 4 vCPUs (Intel Xeon), summing to 1.7 min.", "Our DFT code, HSE06 single point with band energies (12 atoms, 30 k-points, bands at 2 k-points): 3.3 min on 16 vCPUs (Intel Xeon).", "Our DFT code, r²SCAN DFPT Γ-point phonons, permittivity and Born charges with their ground state (12 atoms, 36 k-points, 360-point k-mesh for the field's response in a reduced basis): 26 min on 16 vCPUs (Intel Xeon).", "pydefect, finite-size charge corrections, 17 runs: 1 to 3 s each on 4 vCPUs, summing to 38 s.", "Its runs, timed or not, include those on the perfect crystal, and any on an element, but not those behind its hull of competing phases."]}}